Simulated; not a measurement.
{"formula": "Ag2InBS4", "space_group": "I-4", "property": "surface energy and band edges", "of": {"face": "(1 0 2)", "terminations": ["half a plane of S, with S at 1.24 Å beneath it as cut", "half a plane of S, with Ag2InBS2 at 0.34 Å beneath it as cut"]}, "method": {"name": "r²SCAN on a slab", "program": "dft"}, "notes": ["The cut leaves half of one plane on each side, and a face that ends in a whole plane can have very different values.", "The cut breaks 5.8 Ag–S (2.52 to 2.62 Å), 2.9 In–S (2.48 Å) and 1.7 B–S (1.94 Å) bonds per nm², for the two new faces together.", "The slab's two sides differ, so its energy and stress are their means, and any pair of numbers is in the order of the terminations.", "The slab is bare and stoichiometric. A learned potential (PET-OMat) chose its cut.", "The remaining notes are on the crystal's structure and ground state.", "r²SCAN puts Cu's and Ag's filled d levels too high, so such a compound's gap is typically 0.6 to 1.1 eV too narrow, and can close."], "caution": "Some of these results are doubtful; see the notes after them.", "structure": {"cell": {"a": 5.657, "c": 10.108}, "sites": [["Ag", "2a", 0, 0, 0], ["Ag", "2c", 0, 0.5, 0.25], ["In", "2b", 0, 0, 0.5], ["B", "2d", 0, 0.5, 0.75], ["S", "8g", 0.1993, 0.2954, 0.6437]], "relaxed_in": "r²SCAN", "starting_structure": "a calculated one, made by putting other elements into a structure from the Materials Project or the Crystallography Open Database and relaxing it with the learned potential PET-OMat", "slab": {"atoms": 144, "thickness_A": 17.0, "surface_cell": {"a": 5.66, "b": 30.34, "gamma": 90.0}}}, "values": {"mean_surface_energy_J_per_m2": null, "ionisation_energy_eV": null, "electron_affinity_eV": null}, "ground_state": {"method": "r²SCAN", "program": "dft", "energy_above_hull_meV_per_atom": 23, "magnetic_order": "none"}, "notes_on_the_results": {"notes": ["As cut, the slab has an electric field inside, from a polar cut or from charge that passes between its sides, and it wasn't relaxed. Another termination of this face needn't have one. Such a field tilts a slab's levels, and makes its energy depend on its thickness. So its figures are unreliable, and none is given as a value."], "on_the_method": {"known_error": "None applies, since it gives no value."}}, "run_times": {"this_property": ["The learned potential PET-OMat, first guess at the structure, which DFT may not use (8 atoms): 9 s on 4 vCPUs (Intel Xeon).", "The learned potential PET-OMat, screening and relaxations of candidate slabs, 3 runs (at most 128 atoms): from 94 s (1 face) to 6.2 min (13 faces) on 16 vCPUs (AMD EPYC), summing to 9.5 min.", "r²SCAN single point, 13 runs: from 17 s (24 atoms, 16 k-points, cell with vacuum) to 10 min (144 atoms, 20 k-points, cell with vacuum) on 16 vCPUs (AMD EPYC), summing to 20 min.", "r²SCAN single point, 6 runs: from 11 s (8 atoms, 80 k-points) to 25 s (16 atoms, 52 k-points) on 4 vCPUs (AMD EPYC), summing to 98 s.", "r²SCAN relaxation in a fixed cell, 6 runs (cell with vacuum): from 18 s (24 atoms, 9 k-points, 5 steps) to 88 s (72 atoms, 6 k-points, 7 steps) on 16 vCPUs (AMD EPYC), summing to 4.1 min.", "r²SCAN single point with band energies, 3 runs (cell with vacuum): from 55 s (40 atoms, 16 k-points, bands at 20 k-points) to 2.8 min (72 atoms, 8 k-points, bands at 22 k-points) on 16 vCPUs (AMD EPYC), summing to 4.8 min.", "r²SCAN single point with band energies, 2 runs (8 atoms, bands at 1 k-point): 8 s (4×4×4 k-mesh) and 9 s (5×5×5 k-mesh) on 4 vCPUs (AMD EPYC).", "HSE06 single point with band energies (8 atoms, 5×5×5 k-mesh, bands at 2 k-points): 23 s on 16 vCPUs (AMD EPYC).", "HSE06 single point, 3 runs (cell with vacuum): from 2.6 min (24 atoms, 4 k-points) to 6.2 min (48 atoms, 3 k-points) on 16 vCPUs (AMD EPYC), summing to 13 min.", "Together these used 14 vCPU-hours.", "These runs were for 4 cuts of its faces together."]}}